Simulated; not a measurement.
{"subject": "Segregation of Mo in place of Si to the coincidence interface of tetragonal MoSi2(110) with Ti(0001)", "series": ["Guests in place of Si at the coincidence interface of tetragonal MoSi2(110) with Ti(0001), in which the guest changes", "Mo in place of Si at the interfaces of MoSi2 (C11b), in which the other material or the faces that meet changes"], "method": "Plane-wave PAW r²SCAN, at a cutoff of 450 eV, with no spin–orbit coupling, zero-point energy or entropy. The periodic cell has 108 sites and one guest for every 0.71 nm² of the interface, 9.0 Å from its images. Its size is fixed, and its second interface, whose atoms are held, is 13.5 Å away across the MoSi2. The learned potential PET-MAD proposed forms at the interface from 62 starts. r²SCAN relaxed 7 of those forms, mostly the likeliest to be lowest. The perfect crystal, in a cell of 81 sites, was searched likewise. A guest beside a vacancy wasn't tried, and a large one may lie lower there. Nor was it tried on the sites of the Ti or inside that, where it may lie lower. Relaxations ran to 0.015 eV/Å, looser than the program's default, on 6 k-points with a Gaussian smearing of 0.25 eV. Each energy is a single point on 35 k-points, at a smearing of 0.15 eV, with a search for lower electronic states, extrapolated to no smearing. In those the program solves a few k-points and interpolates to the rest, which isn't its default, and the search's trials take a coarser mesh. The other cells' meshes are about as dense. The other methods are such single points on r²SCAN's lowest structures, scaled to their own volume of MoSi2: PBEsol (330 eV, lengths × 0.9978) and RPBE (330 eV, lengths × 1.0101). Neighbours are an element's atoms up to 1.25 times as far as its nearest. A Bader charge is left out where the program warned that the basins are ill-defined. A segregation energy is a form's energy less that of the guest's lowest form in the perfect crystal, so a negative one means that the interface binds it. The perfect crystal's lowest form was also relaxed in r²SCAN in a cell of 432 sites. That changes its lowest energy by -0.07 eV in r²SCAN, -0.08 eV in PBEsol and -0.06 eV in RPBE, and the segregation energies count from there. Whether the guest would dissolve or precipitate isn't tested.", "known_errors": "In our tests on 6 cases at interfaces, twice the area moved the lowest segregation energy by 0.04 eV on average (8% of the mean size, and at most 0.11 eV), and the change in the work of separation by 0.07 eV on average (8% of the mean size, and at most 0.18 eV). Harder searches on other potentials found a form over 0.05 eV lower, in the bulk or at the interface, in none of 20 random cases, and on the faces in 4 of 20. None of those tests had a compound wire or SiO2. In MoSi2 and WSi2 a defect's energy can converge slowly with the cell's size. So a weak binding's sign may differ at a lower coverage. ", "lab_check": "Too few measurements could be compared to pass or fail our segregation energies at interfaces. Against the only one, a loosely measured enthalpy at Al's interface with Al₂O₃, r²SCAN bound the guest too weakly, by 57% of the measured size.", "clean_interface": {"method": "r²SCAN", "surface_cells_of_wire_and_partner": [4, 9], "angle_between_their_shortest_lattice_vectors_deg": 0.1, "wire_strain_percent": 0, "partner_principal_strains_percent": [2.8, 2.5], "wire_thickness_A": 13.5, "partner_thickness_A": 9.2, "wire_atoms_in_a_full_layer": 12, "wire_atoms_added_at_the_interface": 0, "wires_outer_layers": [{"atoms": 12, "spacing_from_the_partners_first_layer_A": 2.31}], "pairs_across_the_interface": {"Mo-Ti": {"shortest_A": 2.55, "within_3.77_A": {"pairs_per_nm2": 26.8, "mean_A": 3.3}}, "Si-Ti": {"shortest_A": 2.43, "within_3.25_A": {"pairs_per_nm2": 24.0, "mean_A": 2.73}}}, "work_of_separation_J_m2": 3.98, "work_of_parting_one_layer_within_the_wire_J_m2": 3.75, "found_by": "learned potentials' searches over translations and the number of the wire's formula units, with the lowest forms relaxed in r²SCAN. The orientation and termination were chosen, and the interface was kept sharp."}, "doubts": ["Some of these results are doubtful; see the notes after them."], "in_the_perfect_crystal": [{"form": "in place of Si", "r²SCAN": {"site_without_the_guest": {"neighbours": "9 Si at a mean 2.88 Å and 5 Mo at a mean 2.60 Å", "Voronoi_volume_A3": 13.4}, "guest_to_neighbours_A": {"Mo": [2.56, 2.67, 2.67, 2.67, 2.67], "Si": [2.65, 2.65, 2.65, 2.65, 2.67, 3.18, 3.18, 3.19, 3.19]}, "guest_Voronoi_volume_A3": 13.9, "largest_move_of_the_host_A": 0.06, "guest_Bader_charge_e": 0.44, "guest_Hirshfeld_moment_muB": 0.85}, "PBEsol": {"guest_Hirshfeld_moment_muB": 0.55}, "RPBE": {"guest_Hirshfeld_moment_muB": 0.68}}], "at_the_interface": [{"form": "in place of Si, 1.3 Å from the plane, towards the Ti (the roomiest site)", "such_places_per_nm2": 1.41, "note": "The guest or the wire has displaced an atom of the other material, so the interface is no longer sharp.", "r²SCAN": {"site_without_the_guest": {"neighbours": "4 Mo at a mean 2.63 Å, 4 Si at a mean 2.67 Å and 3 Ti at a mean 2.87 Å", "Voronoi_volume_A3": 14.2}, "guest_off_that_site_A": 4.53, "guest_to_neighbours_A": {"Si": [2.58, 2.7], "Ti": [2.7, 2.76, 2.81, 2.87, 2.9, 2.94, 3.08, 3.16, 3.21], "Mo": [3.02, 3.73]}, "guest_Voronoi_volume_A3": 16.8, "largest_move_of_the_host_A": 2.95, "guest_Hirshfeld_moment_muB": 0.0, "segregation_energy_eV": -2.61}}, {"form": "in place of Si, 1.0 Å from the plane", "such_places_per_nm2": 2.82, "r²SCAN": {"site_without_the_guest": {"neighbours": "4 Si at a mean 2.65 Å, 4 Mo at a mean 2.64 Å and 3 Ti at a mean 2.84 Å", "Voronoi_volume_A3": 14.1}, "guest_to_neighbours_A": {"Si": [2.58, 2.64, 2.68, 2.85], "Mo": [2.6, 2.65, 2.7, 2.91], "Ti": [2.62, 2.63, 3.21]}, "guest_Voronoi_volume_A3": 14.6, "largest_move_of_the_host_A": 0.26, "guest_Hirshfeld_moment_muB": 0.0, "segregation_energy_eV": -2.16}, "PBEsol": {"guest_Hirshfeld_moment_muB": 0.0}, "RPBE": {"guest_Hirshfeld_moment_muB": 0.0}}, {"form": "in place of Si, 1.0 Å from the plane", "such_places_per_nm2": 2.82, "r²SCAN": {"site_without_the_guest": {"neighbours": "4 Mo at a mean 2.64 Å, 4 Si at a mean 2.65 Å and 3 Ti at a mean 2.86 Å", "Voronoi_volume_A3": 14.2}, "guest_to_neighbours_A": {"Si": [2.61, 2.64, 2.69, 2.86], "Mo": [2.62, 2.64, 2.68, 2.89], "Ti": [2.66, 2.68, 3.19]}, "guest_Voronoi_volume_A3": 14.8, "largest_move_of_the_host_A": 0.24, "guest_Hirshfeld_moment_muB": 0.0, "segregation_energy_eV": -2.12}}, {"form": "in place of Si, 1.1 Å from the plane", "such_places_per_nm2": 1.41, "r²SCAN": {"site_without_the_guest": {"neighbours": "4 Mo at a mean 2.64 Å, 4 Si at a mean 2.67 Å and 3 Ti at a mean 2.84 Å", "Voronoi_volume_A3": 14.2}, "guest_to_neighbours_A": {"Ti": [2.6, 2.6, 3.21], "Mo": [2.64, 2.64, 2.67, 3.04], "Si": [2.64, 2.64, 2.69, 2.84]}, "guest_Voronoi_volume_A3": 14.8, "largest_move_of_the_host_A": 0.22, "guest_Hirshfeld_moment_muB": 0.0, "segregation_energy_eV": -2.06}}, {"form": "in place of Si, 0.5 Å from the plane (the tightest site)", "such_places_per_nm2": 1.41, "r²SCAN": {"site_without_the_guest": {"neighbours": "4 Mo at a mean 2.57 Å, 6 Si at a mean 2.69 Å and 1 Ti at a mean 2.43 Å", "Voronoi_volume_A3": 12.7}, "guest_off_that_site_A": 0.91, "guest_to_neighbours_A": {"Ti": [2.39], "Si": [2.62, 2.66, 2.66, 3.11], "Mo": [2.75, 2.75, 2.79, 3.15]}, "guest_Voronoi_volume_A3": 16.1, "largest_move_of_the_host_A": 0.87, "guest_Hirshfeld_moment_muB": 0.0, "segregation_energy_eV": -2.05}}, {"form": "in place of Si, 1.1 Å from the plane (the roomiest site)", "such_places_per_nm2": 1.41, "r²SCAN": {"site_without_the_guest": {"neighbours": "4 Mo at a mean 2.63 Å, 4 Si at a mean 2.67 Å and 3 Ti at a mean 2.87 Å", "Voronoi_volume_A3": 14.2}, "guest_to_neighbours_A": {"Mo": [2.63, 2.65, 2.66, 3.05], "Si": [2.63, 2.63, 2.71, 2.81], "Ti": [2.65, 2.65, 3.16, 3.3]}, "guest_Voronoi_volume_A3": 14.9, "largest_move_of_the_host_A": 0.24, "guest_Hirshfeld_moment_muB": 0.0, "segregation_energy_eV": -2.0}}, {"form": "in place of Si, 0.6 Å from the plane", "such_places_per_nm2": 1.41, "r²SCAN": {"site_without_the_guest": {"neighbours": "4 Mo at a mean 2.56 Å, 6 Si at a mean 2.70 Å and 1 Ti at a mean 2.44 Å", "Voronoi_volume_A3": 12.7}, "guest_off_that_site_A": 0.85, "guest_to_neighbours_A": {"Ti": [2.41], "Si": [2.61, 2.67, 2.67, 3.05], "Mo": [2.72, 2.73, 2.73, 3.09]}, "guest_Voronoi_volume_A3": 16.0, "largest_move_of_the_host_A": 0.84, "guest_Hirshfeld_moment_muB": 0.0, "segregation_energy_eV": -1.85}}], "lowest_form": {"segregation_energy_eV": {"r²SCAN": -2.16, "PBEsol": -2.27, "RPBE": -2.07}, "agreement": "The methods agree on the sign. In r²SCAN, PBEsol and RPBE the interface binds the guest. They span 0.20 eV, or 9% of the largest."}, "cohesion": {"method": "The cell is parted between its two materials by 13 Å of vacuum, with a dipole correction, and relaxed. The change in the work of separation is the guest's energy on the faces less that in its lowest form at the interface (Rice and Wang's measure), so a positive one strengthens it and a negative one embrittles it. This is ideal brittle parting, with no plasticity, and it matters only as far as the guest gathers there. r²SCAN relaxed 2 of the potential's forms on the faces. The two materials stay joined at the cell's second interface.", "lab_check": "This sort missed its lab check, of the sign of a guest's effect on adhesion. With the guest in the lowest form that counted on either face, r²SCAN (in some cases r²SCAN+rVV10) had the right sign in 12 of 13 cases where it lowers a measured adhesion, and in 6 of 11 where it raises one (3 of 11 before we found values on oxides' faces unsound, and stopped counting them). With the guest kept on the wire's face those were 9 of 13 and 9 of 11. Most of the measurements are loose, and a bare face can be far more reactive than a real one.", "doubts": ["Some of these results are doubtful; see the notes after them."], "with_the_guest_on_the_face_of_the_wire": {"form": "in place of Si, in the outermost plane of the face of MoSi2", "r²SCAN": {"site_without_the_guest": {"neighbours": "4 Si at a mean 2.61 Å and 4 Mo at a mean 2.61 Å"}, "guest_to_neighbours_A": {"Si": [2.58, 2.65, 2.65, 2.7], "Mo": [2.61, 2.61, 2.63, 2.68]}, "largest_move_of_the_host_A": 0.15, "guest_Bader_charge_e": 0.38, "guest_Hirshfeld_moment_muB": 0.0, "change_in_work_function_eV": 0.32, "segregation_energy_eV": -2.94}, "PBEsol": {"guest_Hirshfeld_moment_muB": 0.0}, "RPBE": {"guest_Hirshfeld_moment_muB": 0.0}, "change_in_work_of_separation_eV_per_guest": {"r²SCAN": -0.78, "PBEsol": -0.62, "RPBE": -0.74}, "at_this_coverage": {"r²SCAN": {"J_m2": -0.18, "percent_of_the_clean_work": -4.4}}, "agreement": "The methods agree on the sign. In r²SCAN, PBEsol and RPBE it lowers the work of separation of the interface. They span 0.16 eV, or 21% of the largest."}, "with_the_guest_on_the_face_of_the_other_material": {"form": "1.6 Å beyond the outermost plane of the face of Ti, with one Si site left empty on the other face", "r²SCAN": {"site_without_the_guest": {"neighbours": "4 Si at a mean 2.61 Å and 4 Mo at a mean 2.61 Å"}, "guest_to_neighbours_A": {"Ti": [2.27, 2.57, 2.78]}, "largest_move_of_the_host_A": 0.38, "guest_Hirshfeld_moment_muB": 1.61, "change_in_work_function_eV": -0.08, "segregation_energy_eV": -0.51}, "PBEsol": {"guest_Hirshfeld_moment_muB": 0.36}, "RPBE": {"guest_Hirshfeld_moment_muB": 0.84}, "change_in_work_of_separation_eV_per_guest": {"r²SCAN": 1.65, "PBEsol": 1.85, "RPBE": 1.42}, "at_this_coverage": {"r²SCAN": {"J_m2": 0.37, "percent_of_the_clean_work": 9.4}}, "agreement": "The methods agree on the sign. In r²SCAN, PBEsol and RPBE it raises the work of this parting, which isn't the easiest. They span 0.43 eV, or 23% of the largest."}, "notes_on_the_results": {"doubts": ["In r²SCAN, PBEsol and RPBE, on the faces, the cell without the guest is magnetic, and the guest can change its moments.", "The clean MoSi2 parts more easily within itself, so this isn't where the joint would break, and its own atoms may also gain by staying on the other face."]}}, "structure": {"about": "The lowest form at the interface, relaxed in r²SCAN, in Å, from the guest outwards. The interface is normal to z.", "cell": [[9.035, 0.0, 0.0], [4.496, 7.837, 0.0], [-0.394, -0.228, 22.774]], "atoms": "Mo 0.00 0.00 0.00; Si 0.10 2.57 -0.12; Mo 2.27 1.21 -0.38; Ti -0.60 -1.42 2.12; Ti 0.90 1.12 2.20; Si -2.21 -1.44 -0.16; Mo -2.33 1.22 -0.29; Si 2.22 -1.37 -0.61; Mo 0.04 -2.67 -0.38; Si 1.14 0.55 -2.56; Mo -1.11 -0.76 -2.58; Ti -2.00 1.16 2.23; Si -1.11 1.84 -2.47; Ti 2.38 -1.45 1.84; Si 1.13 -2.07 -2.64; Si -3.36 0.56 -2.51; Mo 1.13 3.16 -2.63; Mo 3.44 -0.74 -2.61; Si -1.07 -3.35 -2.65; Ti -0.72 3.83 2.06; Ti -3.69 -1.36 2.07; Ti -0.71 0.27 4.43; Si 2.28 3.85 -0.62; Si -2.26 3.91 -0.14; Si -4.57 -0.17 -0.18; Ti 3.97 1.16 2.01; Si 3.41 1.86 -2.58; Si -3.36 -2.05 -2.56; Ti 2.38 3.78 1.83; Si 0.02 -0.10 -4.83; Ti 2.46 0.22 4.27; Ti 0.93 -2.25 4.30; Si 4.47 2.62 -0.14; Mo -4.46 -2.72 -0.36; Ti 0.88 3.01 4.22; Ti -2.14 -2.37 4.24; Mo -2.23 1.20 -4.82; Si 0.03 2.51 -4.85; Mo 2.29 1.20 -4.84; Si -2.21 -1.40 -4.83; Si 2.31 -1.40 -4.84; Mo 0.04 -2.72 -4.85; Ti -2.16 2.87 4.35; Ti -3.64 0.35 4.35; Ti 3.77 2.91 4.26; Si -2.24 3.80 -4.82; Si 2.26 3.80 -4.86; Si -4.48 -0.10 -4.84; Ti 0.86 1.18 6.49; Ti -0.64 -1.49 6.64; Ti 5.41 3.74 2.10; Mo 5.66 3.17 -2.54; Si -5.61 -3.37 -2.54; Si 4.56 2.51 -4.82; Ti -5.24 -2.27 4.28; Ti 2.27 -1.45 6.61; Mo -4.48 -2.71 -4.84; Ti -2.24 1.17 6.69; Mo -1.09 -0.76 -7.09; Si 1.18 0.56 -7.11; Si -1.10 1.85 -7.09; Si 1.16 -2.07 -7.09; Ti -0.71 3.80 6.52; Ti -3.66 -1.40 6.60; Ti 3.88 1.17 6.63; Si -3.33 0.56 -7.08; Mo 1.16 3.16 -7.11; Mo 3.43 -0.76 -7.08; Ti 2.35 3.83 6.53; Si -1.08 -3.37 -7.10; Si 3.41 1.85 -7.11; Si -3.35 -2.08 -7.11; Ti -0.66 0.36 8.85; Ti 0.79 2.93 8.56; Ti 2.25 0.34 8.80; Ti 5.33 3.85 6.61; Ti 0.80 -2.30 9.02; Si 0.05 -0.10 -9.37; Ti -2.22 -2.35 8.85; Ti -2.16 2.95 8.85; Mo 5.68 3.16 -7.09; Mo -2.19 1.21 -9.32; Si -5.58 -3.37 -7.11; Si 2.34 -1.40 -9.29; Mo 0.03 -2.74 -9.32; Mo 2.30 1.20 -9.37; Si -2.21 -1.42 -9.37; Ti -3.74 0.31 9.01; Si 0.05 2.51 -9.45; Ti 3.75 2.95 8.85; Si 4.54 -0.12 -9.29; Si -2.22 3.81 -9.37; Si 2.28 3.80 -9.45; Ti -5.23 -2.35 8.80; Si 4.55 2.51 -9.37; Mo -4.46 -2.72 -9.37; Si 0.81 0.24 11.02; Si -1.54 1.58 11.05; Mo -1.47 -0.99 11.22; Mo 0.78 2.92 11.11; Si 3.08 1.57 11.03; Si 1.21 -2.06 -11.32; Mo 3.05 -0.99 11.24; Si -1.40 -3.57 11.05; Si -3.35 0.53 -11.33; Si -3.75 -2.25 11.03; Mo 5.30 2.92 11.22; Si -6.03 -3.55 11.02"}, "notes_on_the_results": {"doubts": ["A form at the interface that relaxed about 0.4 eV lower isn't counted, since in it the materials mixed."]}, "run_times": ["relaxations with the learned potential PET-MAD, which propose the guest's sites, 3 runs (81 to 108 atoms): 39 to 411 s each on 16 vCPUs (AMD EPYC, Intel Xeon).", "r²SCAN relaxation, 16 runs (81 to 108 atoms): 65 to 507 s each on 8 vCPUs (AMD EPYC, Intel Xeon).", "r²SCAN single point, with a search for lower electronic states, in the DFT code, 11 runs (81 to 108 atoms): 231 to 3,901 s each on 8 vCPUs (AMD EPYC, Intel Xeon).", "r²SCAN single point, with a search for lower electronic states, in the DFT code (81 atoms): 239 s on 16 vCPUs (Intel Xeon).", "PBEsol stresses of the perfect crystal, for its lattice, in the DFT code (3 atoms): 20 s on 16 vCPUs (AMD EPYC).", "PBEsol single point, with a search for lower electronic states, in the DFT code, 6 runs (81 to 108 atoms): 78 to 403 s each on 8 vCPUs (AMD EPYC, Intel Xeon).", "RPBE stresses of the perfect crystal, for its lattice, in the DFT code (3 atoms): 19 s on 16 vCPUs (AMD EPYC).", "RPBE single point, with a search for lower electronic states, in the DFT code, 6 runs (81 to 108 atoms): 99 to 353 s each on 8 vCPUs (AMD EPYC, Intel Xeon).", "r²SCAN relaxation, in which at least one calculation stopped for want of memory, 4 runs: 247 to 815 s each on 8 vCPUs (AMD EPYC).", "r²SCAN relaxation, 4 runs (108 atoms): 18 to 33 s each on one H200.", "r²SCAN single point, with a search for lower electronic states, in the DFT code, 3 runs (108 atoms): 68 to 173 s each on one H200.", "PBEsol single point, with a search for lower electronic states, in the DFT code, 3 runs (108 atoms): 39 to 43 s each on one H200.", "RPBE single point, with a search for lower electronic states, in the DFT code, 3 runs (108 atoms): 38 to 45 s each on one H200.", "r²SCAN single point, with a search for lower electronic states, in the DFT code, 3 runs (81 to 432 atoms): 16 to 69 s each on one H100.", "rev-vdW-DF2 stresses of the perfect crystal, for its lattice, in the DFT code (3 atoms): 36 s on 16 vCPUs (Intel Xeon).", "rev-vdW-DF2 single point, with a search for lower electronic states, in the DFT code, 2 runs (81 atoms): 112 to 136 s each on 8 vCPUs (AMD EPYC).", "r²SCAN relaxation (432 atoms): 32 s on one H100.", "PBEsol single point, with a search for lower electronic states, in the DFT code, 2 runs (432 atoms): 35 s each on one H100.", "RPBE single point, with a search for lower electronic states, in the DFT code, 2 runs (432 atoms): 29 to 32 s each on one H100.", "rev-vdW-DF2 single point, with a search for lower electronic states, in the DFT code, 2 runs (432 atoms): 34 to 38 s each on one H100."]}